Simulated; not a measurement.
{"formula": "CuInTe2", "space_group": "I-42d", "property": "the electronic and static permittivities, Born charges and optical vibrations at Γ", "method": {"name": "the dielectric response, starting from the crystal as relaxed in r²SCAN", "program": "our DFT code", "as_run": ["Our DFT code calculated the response to a field and the vibrations at Γ by perturbation theory in r²SCAN, for the relaxed crystal. The k-mesh may be coarse for the vibrations. It wasn't refined further, since a small error in their forces would change the static permittivity by under 4%."], "in_general": "Perturbation theory gives the electronic permittivity and, except in most magnets, the Born charges. Where it can't take the ground state's functional, another stands in. Harmonic vibrations give the ions' part. Against measurements, r²SCAN's electronic permittivity was typically 5% off (HSE06's 2%), at worst 31% high or 66% low, and the top frequency 3%. Across 120 crystals, r²SCAN's static permittivity was typically 4% off below 20, and 21% above. Our DFT code gives the electrons' response and force constants. A repeat uses VASP. Our own scripts take slopes where runs give only forces or Berry phases, impose symmetry and sum rules, find the modes, and apply Gonze and Lee's formulas.", "caveats": ["In our tests r²SCAN's ε∞ was 7% above measurement in GaAs, but 29% in Cu₂O, whose band edge has d states."]}, "notes": ["Our DFT code calculated the response to a field and the vibrations at Γ by perturbation theory in r²SCAN, for the relaxed crystal. The k-mesh may be coarse for the vibrations. It wasn't refined further, since a small error in their forces would change the static permittivity by under 4%."], "caution": "Some of these results are doubtful; see the notes after them.", "values": {"electronic_permittivity": null, "static_permittivity": null, "refractive_index": null, "birefringence": null, "lowest_optical_vibration_at_Γ_in_cm⁻¹": null, "highest_vibration_at_Γ_without_the_longitudinal_shift_in_cm⁻¹": null, "highest_vibration_at_Γ_with_the_longitudinal_shift_in_cm⁻¹": null}, "structure": {"cell": {"a": 6.232, "c": 12.488}, "sites": [["Cu", "4a", 0, 0, 0], ["In", "4b", 0, 0, 0.5], ["Te", "8d", 0.2164, 0.25, 0.125]], "relaxed_in": "r²SCAN", "starting_structure": "a measured one from the Crystallography Open Database"}, "notes_on_the_results": {"notes": ["This tool's values are printed only as calculated, and are too unsure to count as results. The response to a field didn't converge with the k-points. Our DFT code puts the error of ε∞ at 4.3.", "Electronic permittivity ε∞, with the ions held: 12.08 in the plane of a and b and 11.61 along c, with a mean of 11.92. Well below the gap and above the vibrations, the mean gives a refractive index of 3.452, and the birefringence is 0.068, with the lower index for a field along c. In r²SCAN, whose gaps are usually too narrow, the least direct gap is only 0.43 eV, so the index and the figures that follow from it may be too large. In our tests r²SCAN's ε∞ was 7% above measurement in GaAs, but 29% in Cu₂O, whose band edge has d states.", "Born charges in e, as means over directions: Cu +0.90, In +2.77, Te −1.83 (principal values −2.53, −1.55 and −1.42).", "Static permittivity, with the ions free and the cell held: 14.1 in the plane of a and b and 14.5 along c, with a mean of 14.2. Of the 2.32 that the ions add to the mean, 0.76 comes from the vibration at 159 cm⁻¹ (kinetic energy 42% Te, 30% In and 28% Cu), 0.46 from that at 168 cm⁻¹ (49% In and 46% Te) and 0.45 from that at 163 cm⁻¹ (52% Te and 47% In). The lowest vibration that adds 0.1 or more is at 62 cm⁻¹ (41% Te, 32% In and 27% Cu), and adds 0.18. The polar vibrations' mean frequency, weighted by what each adds and taken over inverse squares, is 131 cm⁻¹.", "Optical vibrations at Γ, without the longitudinal shift, in cm⁻¹: 51* (×2), 62*, 65* (×2), 69, 126, 127, 132* (×2), 138, 144, 157* (×2), 159*, 163* (×2), 168* (×2), 168*, 171. Those marked * are infrared-active. The lowest one's kinetic energy is 48% Te, 34% In and 17% Cu, and the highest one's 55% Te and 39% In. With the field that a long polar wave brings, the highest frequency in any direction is 177 cm⁻¹, and that vibration's kinetic energy is 52% In and 43% Te."], "on_the_method": {"caveats": ["This tool's values are printed only as calculated, and are too unsure to count as results.", "In r²SCAN, whose gaps are usually too narrow, the least direct gap is only 0.43 eV, so the index and the figures that follow from it may be too large."]}}, "run_times": {"this_calculation": ["Our DFT code, r²SCAN DFPT Γ-point phonons, permittivity and Born charges with their ground state (8 atoms, 147 k-points, 320-point k-mesh for the field's response in a reduced basis): 8.6 min on 16 vCPUs (Intel Xeon).", "Our DFT code, r²SCAN DFPT permittivity and Born charges with their ground state (8 atoms, 600 k-points, 600-point k-mesh for the field's response in a reduced basis): 15 min on 16 vCPUs (AMD EPYC).", "Together these used 6.3 vCPU-hours."]}}